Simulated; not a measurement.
{"formula": "YH2Br", "space_group": "R-3m", "property": "spin–orbit splittings at the band edges", "method": {"name": "r²SCAN with spin–orbit coupling", "program": "dft", "known_error": "In our tests on 11 semiconductors with no atom heavier than tellurium, r²SCAN's split-off energies were typically 5% under the measured ones (in Carrier and Wei, arXiv:cond-mat/0403409), while its gaps are usually too narrow, and its spin splittings have had only one test against measurement (Sakano et al., arXiv:1205.3005)."}, "notes": ["The bands, and so the gap, were made self-consistent with spin–orbit coupling, with no atom moved.", "The crystal has an inversion, which with time reversal keeps every level twofold, so no band's spins are split.", "Coordinates of k are in the reciprocal axes of the conventional cell.", "The remaining notes are on the crystal's structure and ground state.", "The gap in r²SCAN+rVV10 is typically 20 to 30% too narrow, by our tests."], "structure": {"cell": {"a": 3.743, "c": 30.84}, "sites": [["Y", "6c", 0, 0, 0.1148], ["H", "6c", 0, 0, 0.1867], ["H", "6c", 0, 0, 0.4544], ["Br", "6c", 0, 0, 0.2814]], "relaxed_in": "r²SCAN+rVV10", "starting_structure": "a calculated one, made by putting other elements into a structure from the Materials Project or the Crystallography Open Database and relaxing it with the learned potential PET-OMat"}, "values": {"r²SCAN_gap_without_the_coupling_eV": 1.99, "r²SCAN_gap_with_the_coupling_eV": 1.99, "valence_top_at": "Γ", "conduction_bottom_at": "near k = (0.1, 0.1, 0)", "valence_spin_splitting_meV": 0, "valence_spin_splitting_coefficient_α_eV_Å": 0, "conduction_spin_splitting_meV": 0, "conduction_spin_splitting_coefficient_α_eV_Å": 0}, "ground_state": {"method": "r²SCAN+rVV10", "program": "dft", "energy_above_hull_meV_per_atom": 0, "magnetic_order": "none"}, "notes_on_the_results": {"notes": ["Without the coupling, neither edge is a threefold level that lies clear of the other bands, so no split-off energy is given."]}, "run_times": {"this_property": ["r²SCAN single point, 2 runs (8 atoms): 5 s (100 k-points) and 9 s (432 k-points) on 4 vCPUs (Intel Xeon).", "r²SCAN single point with band energies, 3 runs (8 atoms, 100 k-points): from 5 s (bands at 8 k-points) to 9 s (bands at 60 k-points) on 4 vCPUs (Intel Xeon), summing to 20 s.", "r²SCAN+SOC single point with band energies (8 atoms, 100 k-points, with a search for the band edges over many further k-points): 6 s on 16 vCPUs (Intel Xeon).", "Together these used 3.9 vCPU-minutes."]}}